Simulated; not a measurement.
{"formula": "TbMn6Sn6", "space_group": "P6/mmm", "property": "phonon-limited electrical resistivity", "method": {"name": "An attempt at harmonic phonons and their coupling to each spin's electrons by linear response in PBEsol, without spin–orbit coupling, and then at the Boltzmann equation with the spins held as they came out, whose result our own script scales to the converged plasma energies", "program": "our DFT code"}, "notes": ["Magnons and disorder of the spins are left out. They add to the resistivity and mix the two spins' currents, the more so the nearer the ordering temperature is, which isn't calculated here. The 4f electrons of Tb are held in the core, so their moments neither scatter the carriers here nor count in telling which spin is the majority.", "These numbers are for spins that are held in order, which can itself make directions differ. If the real crystal orders only below 300 K, or not at all, then at 300 K its current isn't polarised, and any disordered moments may scatter more than the phonons do.", "It's in PBEsol since we don't run r²SCAN's linear response on magnets.", "The remaining notes are on the crystal's structure and ground state.", "Tb is calculated as trivalent, with its 4f electrons held in the core, so their moment and levels are left out. Its PAW file is pslibrary's, regenerated with an added f projector that was set by agreement with VASP.", "The ground state's values with spin–orbit coupling are our DFT code's without it, plus the changes that VASP finds in r²SCAN, since our DFT code can't add it with our PAW files that hold 4f electrons in the core.", "r²SCAN can give a metal moments that are too large, or that the real one lacks, and can choose the wrong order.", "r²SCAN's large moments on Mn made several metals' volumes over 5% too large in our tests."], "caution": "Some of these results are doubtful; see the notes after them.", "structure": {"cell": {"a": 5.685, "c": 9.143}, "sites": [["Tb", "1a", 0, 0, 0], ["Mn", "6i", 0.5, 0, 0.2469], ["Sn", "2c", "1/3", "2/3", 0], ["Sn", "2d", "1/3", "2/3", 0.5], ["Sn", "2e", 0, 0, 0.3358]], "relaxed_in": "r²SCAN", "starting_structure": "a measured one from the Crystallography Open Database"}, "values": {"resistivity_300K_microohm_cm": null}, "measured": ["The measured Curie temperature is 420 K, by neutron diffraction, on a single crystal (Riberolles et al., Nature Communications, 2023). The calculation holds the 4f electrons of Tb in the core, and so leaves out their moments."], "ground_state": {"method": "r²SCAN", "program": "our DFT code", "energy_above_hull_meV_per_atom": 5, "magnetic_order_without_4f_moments": "ferromagnetic", "kind_of_order_is_decided_in_this_method": false}, "notes_on_the_results": {"notes": ["No value is given. PBEsol loses or turns 40% of its moments, so the response would be of another state than the ground state's. Either state may be the real one.", "The run's numbers follow all the same. They may be far off.", "Our DFT code relaxed the crystal again in PBEsol, starting from the ground state's magnetic order, where its volume is 13.8% smaller and its cell's proportions change by 2%. The moments within its atoms' spheres are 40% below the ground state's, and its net moment is 12.53 μB per formula unit, against the ground state's 20.90. Linear response gave its harmonic phonons and their coupling to each spin's electrons, on a mesh that stands for a supercell 16 Å wide.", "With the spins held as they came out, the Boltzmann equation gives a perfect crystal 20.7 μΩ cm from phonons at 300 K, as the inverse of its mean conductivity. It is 40.7 in the plane of a and b, and 10.4 along c. The mean free path, weighted by the current, is 17.3 nm.", "Carriers, in PBEsol: those of the majority spin have a plasma energy of 2.11 eV and 0.11 states per eV per atom, with λ = 0.090 and λ_tr = 0.10. Those of the minority have a plasma energy of 1.69 eV and 0.24 states per eV per atom, with λ = 0.24 and λ_tr = 0.25. λ_tr counts each collision by how much it turns the current.", "By Ziman's formula, each spin's conductivity goes as its plasma energy squared over λ_tr. If only phonons scatter, and no collision flips a spin, the current's spin polarisation is then +58% in the mean over directions, and runs from −3% to +89% with the direction.", "By Drude's formula, the resistivity is scaled from the plasma energies on the Fermi surface's mesh to the converged ones. On half as many points along each axis of that mesh, it differs by up to 17%. For a spin that carries much of the current, the density of states on the mesh for the Fermi surface is 4% below the converged one, so λ is probably about as much too low. The phonons' own mesh wasn't refined. At q = (0.5, 0, 0) and q = (0.5, 0, 0.5) in the reciprocal axes of the cell that is given, where a distortion would double the primitive cell, the phonons are merely interpolated, so an instability there could be missed.", "The remaining notes are on the crystal's structure and ground state.", "Its volume ends 7% larger than in the measured structure from which it began, which is beyond the usual error.", "The magnetic order is undecided, since the lowest states are too close to rank with confidence."], "on_the_method": {"known_error": "It leaves out magnons and disorder of the spins, and in our tests it gave 0.24 to 0.79 times the measured resistivities of seven magnets that are ordered at 300 K, and Fe's current a polarisation of 21%, against 77% measured in a film (arXiv:2412.20531), but no crystal in those tests has 4f moments. Those runs had passed the checks that this one failed."}}, "run_times": {"this_property": ["Our DFT code, PBEsol single point, 2 runs (13 atoms, spin-polarised): 18 s (48 k-points) and 74 s (486 k-points) on 4 vCPUs (Intel Xeon).", "Our DFT code, PBEsol relaxation (13 atoms, 196 k-points, spin-polarised, 7 steps): 83 s on 16 vCPUs (Intel Xeon).", "Our DFT code, PBEsol DFPT electron–phonon coupling with its ground state and Boltzmann resistivity (13 atoms, 144 k-points, 18-point q-mesh, 3,888-point fine k- and q-mesh, spin-polarised): 98 min on 60 vCPUs (Intel Xeon).", "Together these used 98 vCPU-hours."]}}